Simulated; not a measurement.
{"formula": "Ti5Si2Sb2", "space_group": "Cmce", "property": "electric field gradients and quadrupole couplings", "method": {"name": "r²SCAN", "program": "dft", "known_error": "In our tests on 74 crystals, 83 quadrupole couplings of various elements lay typically 10% from the measured ones, and within 25% four times in five, though small ones can be far off."}, "notes": ["The gradients are for atoms at rest. Vzz is the tensor's principal value of largest size. A coupling is the size of eQVzz/h, for the isotope's tabulated quadrupole moment Q (Stone, IAEA, INDC(NDS)-0833, 2021). A site's number counts its element's sites in the structure's order.", "Spin–orbit coupling is left out, which can move the gradients at and beside Sb. In our tests it moved some heavy elements' by next to nothing, and Bi's in Bi₂Se₃ by over half."], "caution": "Some of these results are doubtful; see the notes after them.", "values": {"sites": {"Ti1": {"Vzz_1e21_V_per_m2": 3.14, "asymmetry": 0.44, "isotope": "49Ti", "quadrupole_coupling_size_MHz": 18.8, "highest_NQR_line_MHz": 3.94}, "Ti2": {"Vzz_1e21_V_per_m2": -0.78, "asymmetry": 0.77, "isotope": "49Ti", "quadrupole_coupling_size_MHz": 4.63, "highest_NQR_line_MHz": 0.929}, "Si": {"Vzz_1e21_V_per_m2": 1.84, "asymmetry": 0.33}, "Sb": {"Vzz_1e21_V_per_m2": 8.96, "asymmetry": 0.71, "Vzz_axis": "at 76° to its shortest bond (to Ti)", "isotope": "121Sb", "quadrupole_coupling_size_MHz": 118, "highest_NQR_line_MHz": 32.7}}}, "structure": {"cell": {"a": 13.452, "b": 6.873, "c": 6.807}, "sites": [["Ti", "4a", 0, 0, 0], ["Ti", "16g", 0.1209, 0.1641, 0.3315], ["Si", "8f", 0, 0.1272, 0.6258], ["Sb", "8d", 0.209, 0, 0]], "relaxed_in": "r²SCAN", "starting_structure": "a calculated one from the Alexandria database"}, "ground_state": {"method": "r²SCAN", "program": "dft", "energy_above_hull_meV_per_atom": 0, "magnetic_order": "none"}, "notes_on_the_results": {"notes": ["By Löwdin's projections, Sb's p orbital along the axis of Vzz holds 1.22 electrons, and the two across it 1.29 each on average. These counts move charge from anions to cations, so they compare only between sites with like neighbours, and to about 0.03 electron. In our tests an imbalance of under 0.2 electron followed the gradient poorly.", "At Ti1, Ti2 and Si, a coarser mesh of k-points may change the gradient by up to a quarter, or by 0.04 × 10²¹ V/m² where it is small."]}, "run_times": {"this_property": ["r²SCAN single point with electric field gradients, 2 runs (18 atoms): 14 s (300 k-points) and 20 s (640 k-points) on 16 vCPUs (AMD EPYC).", "r²SCAN single point (18 atoms, 300 k-points): 17 s on 16 vCPUs (AMD EPYC).", "Together these used 14 vCPU-minutes."]}}